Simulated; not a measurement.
{"material": "amorphous SiO₂/largely crystalline HfO₂ with an oxide layer of 75% Al and 25% Eu", "family": "dipole layers between amorphous silica and largely crystalline hafnia", "design": {"dopant": "Eu", "codopant": "Al", "share": 75}, "added_cations_1e14_per_cm2": {"Al": 5.44, "Eu": 1.81}, "method": "Learned potentials made this structure. NEP89 quenched the two films, and PET-MAD relaxed them, and then, with every mass set to 25 u, melted the middle of the stack at 5000 K, held it at 3200 K for 4.5 ps, cooled it to 1400 K in 9 ps and then to 100 K, and relaxed it. r²SCAN in VASP at 420 eV (PAW, Γ point, dipole correction) then relaxed it for up to 12 steps, towards 0.12 eV/Å. Atoms tagged 0 stayed where the potentials put them, and those tagged 2 moved as one body. A threshold shift is the vacuum step of a blank, which is the same stack with a layer of HfO₂, less this stack's. The learned potential is poor for open 4f shells, so it melted Y in place of Eu, and only the DFT relaxation tells the two apart. There Eu is trivalent, with its 4f electrons held in the core, so their levels are left out of the gap. Our DFT code has no PAW file of Eu, Gd or Yb with 4f in the core, so VASP calculated these cells. The undoped ones are our DFT code's.", "check_against_measurements": "This method missed its check: for six elements, differences between mean shifts were 0.32 V off, where 0.25 was allowed and predicting no change gives 0.44. That supports a large change's direction, and not its size. The other quantities are unchecked. Measured with Al alone, in other stacks: +40 mV for each 10¹⁴/cm² (Suarez-Segovia et al., IEEE Electron Device Letters), and +0.12 V for 0.56 nm of its oxide (Zheng et al., IEEE Transactions on Electron Devices, 2022). No measured shift was compared for Eu.", "limits": "There is no silicon channel, gate metal or fixed charge, and the layer was put at the interface by hand. The potentials have no explicit long-range electrostatics. PET-MAD's energies favour large dipoles more than r²SCAN's do, so it probably exaggerates differences between layers. The slab's free faces can set its gap. The melt's height is fixed by an assumed volume for each oxide, which the added thickness mostly repeats.", "note": "This is one small glass. Its step scatters from glass to glass by 0.6 to 1.2 V, depending on the layer, so only the mean of many is a prediction. A state's shares are of its weight inside VASP's PAW spheres, and another division would give other shares.", "zero_of_the_shifts": "The blank only adds HfO₂ to HfO₂, which should shift nothing, yet its vacuum step lies 0.26 ± 0.05 V from that of the stack with no layer, for an unknown cause. So the zero of these shifts is unsure by about that much, and those from the blank were mostly more negative than the measured ones.", "threshold_shift_of_all_cells_V": {"mean": 0.061, "standard_error": 0.088, "cells": 125, "mean_from_the_stack_with_no_layer": 0.329}, "r2SCAN": {"vacuum_step_hafnia_less_silica_eV": -1.168, "slab_gap_eV": 4.573, "highest_filled_state_shares": {"Si": 0.0, "O": 0.95, "Hf": 0.05, "Al": 0.0, "Eu": 0.0}, "lowest_empty_state_shares": {"Si": 0.0, "O": 0.15, "Hf": 0.82, "Al": 0.0, "Eu": 0.03}, "threshold_shift_V": -0.684, "largest_force_left_eV_per_angstrom": 0.077, "dopants": {"Al": {"effective_coordination_number": 4.32, "oxygen_bond_angstrom": 1.81, "share_of_its_oxygens_on_Si": 0.33, "share_of_its_oxygens_on_Hf": 0.62}, "Eu": {"effective_coordination_number": 4.47, "oxygen_bond_angstrom": 2.274, "share_of_its_oxygens_on_Si": 0.67, "share_of_its_oxygens_on_Hf": 0.33}}, "Si_O_Si_bridges": 42, "oxygens_on_one_Si": 12, "O_O_bonds": 0}, "structure_from_the_learned_potentials": {"cell_angstrom": [10.5, 10.5, 29.0], "elements": "Si Si Si O O O O O Si O O O O O O O O O Si O Si O O O Si O O O O O Si O Si O O Si Si O Si Si Si O O O Si O O O Si O O Si O Si Si O O O O O O O O Si O O O Si Si O Si Si Hf O O Hf Hf O Hf O O O O O O Hf O Hf O Hf Hf O O Hf Hf O O O O Hf O O Hf O O O O Hf Hf Hf O Hf O O O O O Hf O O O O O Hf O Hf Hf O Hf O O O Hf O Hf O O O O O Hf O O O Al O O O O Al O Al Eu Al Eu Al Al O O O O O O O", "tags": "10100011001001011011010010101011010110001111011001101101000110010101100012212221222112122222121212221112112111221111212111212122111122222121112111111111111111111111", "positions_angstrom": [[5.122, 9.432, 10.75], [5.356, 6.507, 6.023], [5.483, 1.669, 9.367], [4.18, 5.397, 5.862], [1.628, 4.806, 5.791], [1.114, 8.47, 7.957], [4.867, 2.573, 10.551], [7.669, 3.493, 14.351], [8.049, 5.33, 6.235], [6.78, 2.412, 8.688], [9.533, 1.311, 13.278], [6.089, 2.103, 6.171], [2.906, 4.525, 8.087], [1.534, 3.096, 18.119], [0.042, 10.028, 6.159], [4.099, 10.053, 14.913], [2.55, 7.727, 15.452], [6.75, 5.894, 5.43], [3.052, 5.581, 9.3], [5.843, 9.23, 12.175], [1.043, 8.726, 6.365], [5.482, 8.092, 9.918], [2.514, 9.02, 5.806], [9.442, 9.755, 8.491], [0.656, 1.755, 9.612], [4.476, 9.098, 7.71], [3.512, 9.503, 10.91], [7.927, 3.803, 6.744], [4.629, 4.058, 12.785], [8.487, 1.21, 6.94], [8.978, 4.686, 11.47], [1.987, 0.993, 10.155], [0.017, 8.71, 9.115], [8.381, 5.834, 12.396], [3.513, 2.834, 6.15], [4.122, 3.798, 11.292], [8.914, 1.628, 11.782], [0.571, 7.324, 5.705], [4.574, 1.642, 6.523], [4.758, 7.742, 8.543], [3.792, 3.76, 14.197], [9.975, 1.3, 10.616], [5.736, 0.216, 10.012], [9.058, 10.319, 15.521], [0.358, 5.767, 6.144], [0.766, 3.342, 9.67], [0.829, 9.186, 10.482], [5.62, 6.753, 7.606], [9.351, 6.058, 8.67], [1.723, 5.661, 10.223], [8.926, 5.027, 9.859], [4.083, 9.208, 6.129], [4.249, 5.08, 10.289], [1.253, 4.267, 10.9], [9.804, 0.37, 7.363], [9.682, 7.407, 9.49], [4.896, 7.964, 5.404], [0.142, 5.61, 7.765], [4.504, 1.344, 8.127], [7.8, 0.451, 11.648], [2.529, 3.496, 11.515], [0.369, 1.413, 8.067], [4.37, 0.25, 5.705], [2.956, 9.204, 15.898], [9.456, 5.36, 5.408], [0.06, 4.523, 11.935], [3.315, 7.041, 8.71], [2.037, 10.144, 11.052], [7.217, 9.878, 12.726], [8.207, 6.273, 7.556], [3.06, 4.377, 6.463], [7.349, 2.369, 7.152], [9.981, 7.446, 18.394], [9.886, 5.241, 23.54], [6.389, 8.047, 23.595], [8.303, 10.193, 19.598], [1.139, 9.199, 23.164], [9.888, 10.49, 23.541], [8.136, 3.948, 23.168], [6.42, 6.378, 19.862], [1.138, 7.729, 21.773], [1.136, 5.204, 21.582], [2.886, 5.241, 23.535], [9.916, 6.224, 19.947], [7.313, 3.943, 17.365], [2.888, 1.365, 22.065], [9.717, 2.51, 16.187], [8.14, 9.198, 23.168], [6.384, 2.798, 23.596], [6.387, 1.362, 22.07], [1.137, 3.949, 23.163], [8.135, 2.477, 21.782], [6.299, 9.122, 19.354], [2.888, 6.615, 22.065], [8.046, 4.908, 19.389], [4.646, 10.454, 21.583], [4.458, 1.253, 18.03], [2.888, 8.051, 23.591], [4.643, 5.205, 21.584], [4.638, 3.948, 23.166], [6.409, 3.794, 19.735], [1.316, 8.257, 18.252], [1.231, 9.983, 19.52], [8.138, 7.728, 21.779], [10.159, 7.308, 14.403], [2.776, 6.335, 19.721], [8.137, 5.201, 21.585], [4.586, 10.348, 19.464], [6.502, 7.647, 18.061], [1.159, 4.78, 19.371], [4.64, 7.729, 21.777], [9.885, 1.362, 22.068], [7.391, 6.463, 14.986], [3.595, 9.173, 17.382], [6.791, 0.26, 14.016], [2.842, 1.116, 19.91], [8.137, 10.452, 21.586], [6.788, 4.687, 15.544], [6.387, 5.239, 23.542], [9.938, 8.952, 19.857], [6.64, 1.32, 16.222], [2.468, 4.643, 14.431], [1.136, 10.454, 21.581], [8.418, 1.8, 14.951], [9.891, 8.05, 23.591], [6.194, 2.39, 18.186], [4.641, 9.199, 23.166], [1.135, 2.478, 21.774], [10.246, 2.068, 18.041], [4.924, 4.178, 15.292], [6.361, 1.102, 19.887], [8.134, 6.386, 17.955], [6.389, 6.612, 22.069], [4.638, 2.479, 21.776], [9.887, 6.613, 22.067], [6.388, 10.489, 23.544], [2.889, 10.491, 23.534], [0.89, 0.479, 17.898], [2.886, 2.801, 23.589], [2.964, 3.877, 19.942], [4.612, 5.106, 19.458], [9.886, 1.043, 19.97], [9.888, 2.8, 23.593], [4.633, 6.791, 18.052], [3.151, 2.53, 18.715], [6.392, 9.216, 16.478], [3.422, 2.158, 14.19], [3.113, 9.019, 19.847], [8.374, 3.153, 11.621], [2.777, 0.59, 14.089], [4.522, 3.649, 18.051], [5.739, 10.488, 15.412], [1.267, 6.052, 15.409], [8.502, 6.981, 13.72], [10.39, 9.528, 14.075], [3.056, 7.756, 18.553], [7.912, 10.13, 16.791], [0.693, 5.837, 17.612], [1.749, 10.21, 15.294], [8.458, 8.847, 17.893], [8.244, 0.949, 18.018], [9.748, 3.758, 19.221], [8.31, 8.73, 13.126], [1.843, 10.425, 12.673]]}, "structure_after_r2SCAN": {"cell_angstrom": [10.5, 10.5, 29.0], "elements": "Si Si Si O O O O O Si O O O O O O O O O Si O Si O O O Si O O O O O Si O Si O O Si Si O Si Si Si O O O Si O O O Si O O Si O Si Si O O O O O O O O Si O O O Si Si O Si Si Hf O O Hf Hf O Hf O O O O O O Hf O Hf O Hf Hf O O Hf Hf O O O O Hf O O Hf O O O O Hf Hf Hf O Hf O O O O O Hf O O O O O Hf O Hf Hf O Hf O O O Hf O Hf O O O O O Hf O O O Al O O O O Al O Al Eu Al Eu Al Al O O O O O O O", "tags": "10100011001001011011010010101011010110001111011001101101000110010101100012212221222112122222121212221112112111221111212111212122111122222121112111111111111111111111", "positions_angstrom": [[5.124, 9.425, 10.741], [5.356, 6.507, 6.023], [5.483, 1.67, 9.368], [4.18, 5.397, 5.862], [1.628, 4.806, 5.791], [1.114, 8.47, 7.957], [4.859, 2.58, 10.538], [7.71, 3.556, 14.32], [8.049, 5.33, 6.235], [6.78, 2.412, 8.688], [9.526, 1.345, 13.25], [6.089, 2.103, 6.171], [2.906, 4.525, 8.087], [1.495, 3.242, 18.087], [0.042, 10.028, 6.159], [4.098, 10.109, 14.833], [2.428, 7.877, 15.359], [6.75, 5.894, 5.43], [3.047, 5.583, 9.298], [5.84, 9.236, 12.166], [1.043, 8.726, 6.365], [5.496, 8.089, 9.909], [2.514, 9.02, 5.806], [9.442, 9.755, 8.491], [0.686, 1.765, 9.6], [4.476, 9.098, 7.71], [3.514, 9.483, 10.886], [7.927, 3.803, 6.744], [4.694, 4.102, 12.754], [8.487, 1.21, 6.94], [8.966, 4.679, 11.444], [2.024, 0.992, 10.107], [0.017, 8.71, 9.115], [8.36, 5.851, 12.332], [3.513, 2.834, 6.15], [4.143, 3.821, 11.28], [8.922, 1.635, 11.747], [0.571, 7.324, 5.705], [4.574, 1.642, 6.523], [4.758, 7.742, 8.543], [3.856, 3.812, 14.164], [10.017, 1.307, 10.616], [5.731, 0.218, 10.014], [9.045, 10.387, 15.507], [0.358, 5.767, 6.144], [0.803, 3.348, 9.667], [0.833, 9.196, 10.477], [5.62, 6.753, 7.606], [9.351, 6.058, 8.67], [1.723, 5.673, 10.23], [8.938, 5.006, 9.832], [4.083, 9.208, 6.129], [4.259, 5.098, 10.272], [1.26, 4.275, 10.907], [9.804, 0.37, 7.363], [9.685, 7.405, 9.49], [4.896, 7.964, 5.404], [0.142, 5.61, 7.765], [4.504, 1.344, 8.127], [7.812, 0.459, 11.596], [2.549, 3.532, 11.531], [0.369, 1.413, 8.067], [4.37, 0.25, 5.705], [2.932, 9.318, 15.835], [9.456, 5.36, 5.408], [0.047, 4.506, 11.925], [3.315, 7.041, 8.71], [2.054, 10.155, 11.023], [7.219, 9.904, 12.683], [8.207, 6.273, 7.556], [3.06, 4.377, 6.463], [7.349, 2.369, 7.152], [9.951, 7.599, 18.37], [9.854, 5.39, 23.474], [6.357, 8.197, 23.529], [8.287, 10.336, 19.551], [1.107, 9.348, 23.098], [9.856, 10.64, 23.475], [8.104, 4.098, 23.103], [6.401, 6.528, 19.811], [1.106, 7.879, 21.708], [1.104, 5.354, 21.516], [2.854, 5.391, 23.47], [9.882, 6.37, 19.901], [7.328, 4.046, 17.323], [2.856, 1.515, 22.0], [9.72, 2.595, 16.144], [8.107, 9.348, 23.103], [6.352, 2.948, 23.53], [6.354, 1.512, 22.005], [1.105, 4.099, 23.098], [8.103, 2.627, 21.716], [6.259, 9.286, 19.28], [2.856, 6.765, 22.0], [8.024, 5.054, 19.335], [4.614, 10.604, 21.517], [4.438, 1.402, 17.985], [2.856, 8.201, 23.525], [4.611, 5.355, 21.518], [4.606, 4.098, 23.1], [6.385, 3.95, 19.67], [1.285, 8.401, 18.224], [1.207, 10.123, 19.477], [8.106, 7.878, 21.714], [10.125, 7.31, 14.316], [2.75, 6.495, 19.683], [8.104, 5.351, 21.52], [4.566, 10.502, 19.421], [6.477, 7.784, 18.022], [1.122, 4.921, 19.339], [4.608, 7.879, 21.712], [9.853, 1.512, 22.002], [7.383, 6.52, 14.904], [3.577, 9.274, 17.31], [6.799, 0.307, 13.959], [2.819, 1.274, 19.858], [8.105, 10.602, 21.52], [6.827, 4.756, 15.496], [6.355, 5.389, 23.477], [9.913, 9.098, 19.81], [6.649, 1.366, 16.169], [2.542, 4.705, 14.383], [1.104, 10.604, 21.516], [8.436, 1.859, 14.916], [9.858, 8.2, 23.526], [6.171, 2.536, 18.146], [4.609, 9.348, 23.1], [1.103, 2.627, 21.708], [10.216, 2.212, 18.012], [4.982, 4.199, 15.271], [6.333, 1.264, 19.833], [8.11, 6.527, 17.909], [6.357, 6.762, 22.004], [4.606, 2.629, 21.71], [9.855, 6.763, 22.001], [6.356, 10.638, 23.478], [2.857, 10.641, 23.468], [0.854, 0.624, 17.873], [2.853, 2.951, 23.524], [2.936, 4.039, 19.883], [4.58, 5.25, 19.41], [9.85, 1.188, 19.921], [9.856, 2.95, 23.527], [4.606, 6.932, 18.019], [3.125, 2.682, 18.663], [6.367, 9.286, 16.426], [3.482, 2.218, 14.135], [3.097, 9.183, 19.782], [8.362, 3.15, 11.578], [2.796, 0.675, 14.028], [4.504, 3.797, 18.014], [5.734, 10.548, 15.34], [1.231, 6.071, 15.371], [8.48, 7.018, 13.634], [10.424, 9.546, 14.059], [3.03, 7.904, 18.51], [7.864, 10.255, 16.762], [0.664, 5.98, 17.607], [1.767, 10.384, 15.272], [8.416, 8.981, 17.877], [8.221, 1.083, 17.979], [9.719, 3.907, 19.185], [8.307, 8.755, 13.067], [1.874, 10.486, 12.631]]}, "run_times": ["melt and quench of 2 cells with the learned potential PET-MAD, 64 runs (164 atoms): 3,118 to 6,490 s each on 4 vCPUs (AMD EPYC).", "r²SCAN relaxation in VASP, 128 runs (164 atoms): 824 to 10,440 s each on 16 vCPUs (AMD EPYC, Intel Xeon).", "HSE06 single point in VASP, 4 runs (164 atoms): 1,146 to 2,116 s each on 16 vCPUs (AMD EPYC)."]}